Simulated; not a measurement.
{"formula": "Ti3RhSi3", "space_group": "Cmcm", "property": "optical response and colour of a metal", "method": {"name": "r²SCAN", "program": "dft", "known_error": "In our tests on 21 metals, its reflectance near 633 nm missed the measured one by 4 percentage points in the median, but by 19 to 28 in copper, TiN and AuAl₂, and in an earlier test by 38 in VN."}, "notes": ["The spectrum is that of independent particles, without local fields or spin–orbit coupling. The free electrons' damping isn't calculated, but taken as 0.1 eV. The transitions between bands are smeared by 0.1 eV, and their lifetimes, which would smooth peaks and dips, are left out.", "A reflectance is a flat surface's at normal incidence, and the colour is that of its mirror reflection in daylight. They and ε are means over polarisations. The film is free-standing and has that mean ε, and the sunlight is AM1.5G. The sphere is far smaller than the wavelength, and a value for a range is a mean over photon energy.", "The lowest plasmon is taken as the first energy at which ε₁ rises through zero with an ε₂ under 2, or under 5 if that zero is sharp. The strongest peak of energy loss can lie far higher. Over 8 eV ε₁ often grazes zero, so the plasmon can be many eV wide, and another zero could have counted. Its energy hasn't been tested against measurement."], "structure": {"cell": {"a": 3.674, "b": 9.287, "c": 12.094}, "sites": [["Ti", "4c", 0, 0.0153, 0.25], ["Ti", "8f", 0, 0.2933, 0.1015], ["Rh", "4a", 0, 0, 0], ["Si", "4c", 0, 0.7413, 0.25], ["Si", "8f", 0, 0.4154, 0.5994]], "relaxed_in": "r²SCAN", "starting_structure": "a calculated one from the Alexandria database"}, "values": {"unscreened_plasma_energy_of_free_electrons_eV": 2.49, "least_unscreened_plasma_energy_over_polarisations_eV": 2.08, "polarisation_of_plasmon_and_onset": "along a", "lowest_plasmon_eV": 19.31, "interband_onset_eV": null, "reflectance_percent": {"450 nm": 46, "550 nm": 50, "633 nm": 53, "650 nm": 54}, "permittivity_at_633_nm": {"ε1": 0.0, "ε2": 20}, "interband_ε2": {"0.5 eV": 82, "0.75 eV": 54, "1 eV": 41, "1.25 eV": 29, "1.5 eV": 25, "2 eV": 19, "3 eV": 13, "5 eV": 9.6}, "plasmonic_quality_−ε1/ε2_at_633_nm": 0.0, "colour_CIELAB": {"L*": 76, "a*": 2, "b*": 4, "C*": 5}, "sunlight_absorbed_by_an_opaque_piece_percent": 44, "daylight_through_a_10_nm_film_percent": 26, "width_of_hyperbolic_range_eV": 0.0, "absorption_of_a_small_sphere_in_water_um2_per_um3": {"400 to 700 nm": 16, "700 to 1350 nm": 5.2}, "mean_interband_ε2_from_800_to_2500_nm": 43}, "ground_state": {"method": "r²SCAN", "program": "dft", "energy_above_hull_meV_per_atom": 51, "magnetic_order": "none"}, "notes_on_the_results": {"notes": ["The free electrons' plasma energy is 2.49 eV (3.1 along a, 2.1 along b and 2.1 along c). The plasmon is given for light polarised along a, where the crystal conducts best. That polarisation's ε₁ first rises through zero at 0.73 eV, but with an ε₂ of 51 that is too damped to count as a plasmon. The lowest zero that is sharp, or has little loss, is the plasmon at 19.31 eV.", "For light polarised along a, the ε₂ of the transitions between bands is already over 1 at 0.3 eV, the lowest energy that is looked at, so no onset is given. A clear window, in which it stays under 1 just above the plasmon, is looked for only where the plasmon lies under 5 eV.", "At 633 nm, by axis, ε is 0.88 + 22i along a, −0.68 + 15i along b and −0.21 + 22i along c. Depending on the polarisation, it reflects 54% along a, 50% along b and 55% along c, a contrast of 5 points.", "The absorption of a small sphere of it in water has no strong, clear peak between 0.5 and 5 eV, but rises to 43 μm² per μm³ by 5 eV. The sphere's plasmon needs ε₁ near −3.5 and a small ε₂.", "From 1.05 eV to 3.08 eV, ε₁ is negative for one polarisation and positive for another, and that is the widest of several such stretches. But to count as hyperbolic it has to be larger in size than ε₂ in both, and no such range is 0.05 eV wide. Within that stretch it comes nearest at 1.24 eV, where ε is −4.1 + 38i along a, −5.6 + 24i along b and 6.6 + 28i along c."]}, "run_times": {"this_property": ["r²SCAN single point with independent-particle optics (14 atoms, 288 k-points, 144-point k-mesh for the optics, 171 bands, k·p interpolation between the k-points): 2.0 min on 4 vCPUs (AMD EPYC)."]}}